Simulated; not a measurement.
{"formula": "Sc3FeRh4", "space_group": "P4/mmm", "property": "relaxed structure and formation energy", "method": {"name": "r²SCAN", "program": "dft", "known_error": "On magnetic metals in our tests, it missed measured formation enthalpies by 0.08 eV per atom and volumes by 2% on average. Its competing phases and elements may have used any of our builds. Put on one zero, their energies agreed within 0.13 meV per atom in nine of ten, but about one magnetic run in fifty ended in another state."}, "notes": ["A learned potential took the relaxation's first steps, and DFT finished it. No distortion of lower symmetry was looked for, except any that an order of spins or orbitals brings, so the crystal may be unstable against one.", "The hull is built from a list of measured and predicted phases of these elements, in the same method. Most of those were relaxed by a learned potential and then loosely by DFT, which in a few left the potential's cell as it was.", "In our tests the cohesive energies of 22 transition metals missed by 0.4 eV per atom on average, and a compound carries its elements' errors in proportion.", "The states at the Fermi level are averaged over about 0.1 eV.", "A label such as Sc1 counts that element's sites, in the structure's order.", "The formation energy is relative to hcp Sc (ferromagnetic in r²SCAN, unlike the real metal; the moments lower that metal by about 40 meV per Sc atom), ferromagnetic bcc Fe and fcc Rh.", "Our list of phases has no other structure of this formula, so none was compared.", "r²SCAN puts the magnetic metals Cr, Fe and Co too low in energy beside many of their compounds, so one that has been made can seem unstable, most of all where that element is among its competing phases. In our tests, the formation energies of CoSb, Co₂P, Zr₂Co, HfCo₂, FeGe, FeSi and Cr₃Si lay about 0.1 to 0.2 eV per atom above measured ones, but those of Pt's alloys with Cr or Fe (CrPt₃, FePt, FePt₃ and Fe₃Pt) lay about as far below.", "r²SCAN can give a metal moments that are too large, or that the real one lacks, and can choose the wrong order."], "values": {"formation_energy_eV_per_atom": -0.831, "energy_above_hull_meV_per_atom": 34, "cohesive_energy_eV_per_atom": 5.64, "band_gap_eV": 0.0, "states_at_fermi_level_per_eV_per_atom": 0.32, "unenhanced_sommerfeld_coefficient_mJ_per_K2_per_mol_of_atoms": 0.75, "density_g_per_cm3": 7.94, "volume_Å3_per_atom": 15.74, "magnetic_order": "antiferromagnetic", "kind_of_order_is_decided_in_this_method": true, "net_moment_μB_per_formula_unit": 0.0, "dimensions_of_bonding": 3, "is_polar": false, "nearest_neighbours_Å": {"Fe–Rh": 2.65, "Sc–Rh": 2.76}, "neighbours": {"Sc1": "8 Rh at 2.76 Å and 6 Sc (4 at 3.17 and 2 at 3.24 Å)", "Sc2": "8 Rh at 2.77 Å, 1 Fe at 3.04 Å and 5 Sc (4 at 3.17 and 1 at 3.24 Å)", "Fe": "8 Rh at 2.65 Å and 2 Sc at 3.04 Å", "Rh1": "8 Sc (4 at 2.76 and 4 at 2.77 Å) and 6 Rh (4 at 3.17, 1 at 3.24 and 1 at 3.25 Å)", "Rh2": "4 Fe at 2.65 Å, 4 Sc at 2.77 Å and 6 Rh (1 at 2.83, 4 at 3.17 and 1 at 3.25 Å)"}, "shortest_distances_of_other_pairs_Å": {"Fe–Fe": 3.17}, "lowest_mixture_of_other_formulas": [{"formula": "ScRh", "space_group": "Pm-3m", "share_of_atoms": 0.75, "formation_energy_eV_per_atom": -1.075, "structure_is_from": "the Materials Project"}, {"formula": "FeRh", "space_group": "Pm-3m", "share_of_atoms": 0.25, "formation_energy_eV_per_atom": -0.235, "structure_is_from": "the Materials Project"}], "energy_above_that_mixture_meV_per_atom": 34}, "structure": {"cell": {"a": 3.166, "c": 12.56}, "sites": [["Sc", "1a", 0, 0, 0], ["Sc", "2g", 0, 0, 0.2583], ["Fe", "1b", 0, 0, 0.5], ["Rh", "2h", 0.5, 0.5, 0.129], ["Rh", "2h", 0.5, 0.5, 0.3875]], "relaxed_in": "r²SCAN", "before_relaxation": {"source": "a calculated one from the Alexandria database", "space_group": "P4/mmm", "cell": {"a": 3.195, "c": 12.516}, "sites": [["Sc", "1a", 0, 0, 0], ["Sc", "2g", 0, 0, 0.2606], ["Fe", "1b", 0, 0, 0.5], ["Rh", "2h", 0.5, 0.5, 0.1292], ["Rh", "2h", 0.5, 0.5, 0.3869]]}}, "run_times": {"relaxation_and_ground_state": ["The learned potential PET-OMat, first guess at the structure, which DFT may not use (8 atoms): 8 s on 4 vCPUs (AMD EPYC).", "r²SCAN single point, 7 runs (8 atoms): from 9 s (392 k-points, light settings) to 24 s (676 k-points, spin-polarised) on 4 vCPUs (AMD EPYC), summing to 1.9 min.", "r²SCAN single point, 8 runs (spin-polarised): from 9 s (16 atoms, 196 k-points, light settings) to 30 s (16 atoms, 360 k-points) on 16 vCPUs (AMD EPYC), summing to 2.5 min.", "r²SCAN relaxation, 2 runs (spin-polarised): 14 s (8 atoms, 288 k-points, 5 steps) and 29 s (16 atoms, 144 k-points, 6 steps) on 16 vCPUs (AMD EPYC).", "r²SCAN single point with band energies (16 atoms, 338 k-points, bands at 120 k-points, spin-polarised): 38 s on 16 vCPUs (AMD EPYC).", "Together these used 69 vCPU-minutes."]}}